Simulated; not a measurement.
{"formula": "NbCoRhZn", "space_group": "F-43m", "property": "Bader charges", "method": {"name": "r²SCAN, with Bader's analysis of the density", "program": "our DFT code", "known_error": "In our tests on over 100 crystals, our DFT code's and VASP's mean charges of an element differed by 0.01 e in the median, and by about 0.3 e at most, in perchlorates, where our DFT code's match a calculation with all the electrons."}, "notes": ["A Bader charge is not an oxidation state: in a salt it's usually smaller, and in an alloy it also counts how the atoms share the space.", "Our own script averages the atoms' charges, and gives any maximum of the density on a bond between two like atoms of a non-metal or metalloid to those atoms.", "Electrons between the atoms, as in an electride, count as an atom's unless the density has a maximum there.", "The remaining notes are on the crystal's structure and ground state.", "r²SCAN puts the magnetic metals Cr, Fe and Co too low in energy beside many of their compounds, so one that has been made can seem unstable, most of all where that element is among its competing phases.", "r²SCAN can give a metal moments that are too large, or that the real one lacks, and can choose the wrong order."], "caution": "The crystal's structure or ground state is in some doubt; see the notes after the results.", "structure": {"cell": {"a": 6.066}, "sites": [["Nb", "4a", 0, 0, 0], ["Co", "4c", 0.25, 0.25, 0.25], ["Rh", "4d", 0.75, 0.75, 0.75], ["Zn", "4b", 0.5, 0.5, 0.5]], "relaxed_in": "r²SCAN", "starting_structure": "a calculated one from the Alexandria database"}, "values": {"mean_charges_e": {"Nb": 1.26, "Co": -0.29, "Rh": -1.12, "Zn": 0.14}, "mean_basin_volumes_Å3": {"Nb": 13.0, "Co": 13.0, "Rh": 17.9, "Zn": 11.8}}, "ground_state": {"method": "r²SCAN", "program": "our DFT code", "energy_above_hull_meV_per_atom": 25, "magnetic_order": "antiferromagnetic"}, "notes_on_the_results": {"notes": ["The remaining notes are on the crystal's structure and ground state.", "The crystal's relaxation moved far from the starting structure.", "The crystal's relaxation began in space group I-4m2 with 4 atoms in the primitive cell, and ended within 0.03 Å of the higher symmetry of space group F-43m."]}, "run_times": {"this_property": ["Our DFT code, r²SCAN single point with Bader charges (8 atoms, 768 k-points, spin-polarised): 95 s on 16 vCPUs (AMD EPYC)."]}}